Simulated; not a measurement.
{"fragment": "cyclo[CCHCHCHCHCH]", "formula": "C6H5", "face": "Mo(110)", "about": "Part of a network of reactions for the thermal atomic layer deposition of Mo on itself. The slab was cut from the crystal at rev-vdW-DF2's lattice (a = 3.149 Å), and is 6.7 Å thick, with its lowest 50% of atoms held. In rev-vdW-DF2's tests of this slab with Cl, CO and an adatom, a finer k-mesh than the energies' moved an energy of adsorption by up to 0.03 eV (1.5%), a wider cell (where the site was the same) by 0.02 eV (0.8%), and more held layers by 0.02 eV (0.9%), where the percentages are of those energies' mean size. ", "method": "Plane-wave PAW DFT. rev-vdW-DF2 made the structures and vibrations, from starts that learned potentials proposed, and r²SCAN+rVV10, optB88-vdW and RPBE are single points on those structures. optB88-vdW is close kin to rev-vdW-DF2, so their agreement shows little, and RPBE has no dispersion, so it binds large fragments too weakly. A star marks what is adsorbed. Each fragment is alone in its cell on a clean face, where a film that grows is crowded and rough. Energies are electronic, with no zero-point energy unless they say so. The slab is Mo64, with its lowest 32 atoms held, in a cell of 1.12 nm² by 22.5 Å, with a dipole correction. Its k-mesh is 2×2 shifted for structures and 3×3 for energies, which are extrapolated from a Gaussian smearing of 0.2 eV. Each energy had a search for lower electronic states. rev-vdW-DF2's also tested for a magnet, and the other methods have spin only where it found one. Free molecules and solids were relaxed in rev-vdW-DF2 too, in cells and meshes of their own, and each method has one cutoff for them and the slab. Atoms count as bonded within 1.22 times the sum of their covalent radii plus 0.1 Å, and hollows of different stacking aren't told apart. Wavenumbers are with the slab held still, so by the reduced mass the stretch of a bond to one of its atoms is too low, by up to about half where that atom is much the lighter.", "search": "The learned potential PET-MAD relaxed 64 starts, which were made by docking it at random sites. It then tried 32 changes to the lowest. Another learned potential relaxed 96 more starts. DFT relaxed 5 of the proposed structures.", "known_errors": ["Against 9 binding energies of H, O and small molecules on Ru, Rh and Ir, derived from measurements, the mean absolute error was 0.33 eV (29% of the mean size) in rev-vdW-DF2, 0.49 (43%) in r²SCAN+rVV10, 0.33 (29%) in optB88-vdW and 0.29 (25%) in RPBE. In rev-vdW-DF2, all of them were too strong. RPBE's error is mostly that of NH₃ and two alkanes, which it binds too weakly or not at all. In rev-vdW-DF2, 7 differences between them of over 0.2 eV (0.61 on average) were 25% off, and 100% had the right sign. So rev-vdW-DF2 missed our pass mark (0.2 eV and 25%, with differences under 50% off and 85% right in sign). Trends between faces are barely tested. No measured case had a halogen, a precursor or a large ligand, or was on Mo or a compound.", "A random 75 early fragments were searched again, about three times as hard and from another seed. In rev-vdW-DF2 that found a state over 0.1 eV lower (3% of a mean formation energy) in 6 of them, by at most 0.8 eV. The larger ones among them had had about 50 to 65 starts on PET-MAD, where later ones have 112."], "first_starts_that_became_something_else_on_PET-MAD": {"cyclo[CCCHCHCHCH]* + H*": 3, "cyclo[CCHCCHCHCH]* + H*": 1}, "formation_energy_eV": {"reaction": "6 CH4(g) → cyclo[CCHCHCHCHCH]* + 9.5 H2(g)", "rev-vdW-DF2": 4.66, "r²SCAN+rVV10": 5.35, "optB88-vdW": 4.83, "RPBE": 6.87, "range": "2.21 eV, 41% of their mean size (0.69 eV without RPBE)", "signs": "agree"}, "in_rev-vdW-DF2": {"bonded": "C to 3 Mo; C to 2 Mo (×2); C to 1 Mo (×3)", "bonds_to_the_slab_Å": {"C1–Mo(s)": [2.19, 2.29, 2.31], "C2–Mo(s)": [2.31, 2.39], "C4–Mo(s)": [2.22], "C6–Mo(s)": [2.34, 2.52], "C8–Mo(s)": [2.32], "C10–Mo(s)": [2.33]}, "own_bonds_Å": {"C1–C2": 1.53, "C2–C4": 1.46, "C4–C6": 1.48, "C6–C8": 1.45, "C1–C10": 1.45, "C8–C10": 1.42}, "bader_charge_e": -1.41, "bader_charges_e": {"C1": -0.62, "C2": -0.28, "C4": -0.18, "C6": -0.26, "C8": -0.13, "C10": -0.14}, "work_function_eV": {"clean": 4.84, "with_it": 4.21}, "d_band_centre_of_the_bonded_atoms_when_clean_eV": -0.21, "largest_move_of_a_slab_atom_Å": 0.23, "wavenumbers_cm-1": "139 164 192 298 328 357 422 461 528 546 571 716 777 791 819 841 867 905 967 976 1060 1070 1140 1206 1267 1278 1326 1365 2807 2960 3013 3020 3055", "poses_and_their_eV_above_it_on_the_structures_mesh": [["C to 3 Mo; C to 2 Mo (×2); C to 1 Mo (×3)", 0.0], ["C to 3 Mo; C to 1 Mo (×4); C to 2 Mo", 0.06], ["C to 3 Mo; C to 1 Mo (×4); C to 2 Mo", 0.17], ["C to 2 Mo (×4); C to 1 Mo (×2)", 0.2]], "structure_Å": "C1 0.00 0.00 1.57; C2 1.43 -0.38 1.96; H3 1.99 0.29 2.62; C4 1.63 -1.80 2.19; H5 2.38 -2.10 2.94; C6 0.42 -2.65 2.04; H7 0.56 -3.72 2.30; C8 -0.87 -2.11 2.41; H9 -1.65 -2.75 2.83; C10 -1.09 -0.72 2.21; H11 -2.03 -0.26 2.52; Mo(s) -1.37 1.06 0.04; Mo(s) -0.59 -1.69 0.15; Mo(s) 1.30 0.95 0.07; Mo(s) 2.39 -1.56 0.12; Mo(s) 0.49 -4.17 0.04"}, "run_times": ["a search for a fragment's poses with the learned potential PET-MAD (75 atoms): 140 s on 16 vCPUs (AMD EPYC).", "relaxations with a learned potential, and not DFT (75 atoms): 9 s on one shared H100.", "rev-vdW-DF2 relaxation of a slab, 6 runs (64 to 75 atoms): 29 to 129 s each on 16 vCPUs (AMD EPYC).", "rev-vdW-DF2 single point on a slab, with a search for lower electronic states, 4 runs (64 to 75 atoms): 19 to 314 s each on 16 vCPUs (AMD EPYC).", "r²SCAN+rVV10 single point on a slab, with a search for lower electronic states, 2 runs (64 to 75 atoms): 108 to 123 s each on 16 vCPUs (AMD EPYC).", "optB88-vdW single point on a slab, with a search for lower electronic states, 2 runs (64 to 75 atoms): 37 to 44 s each on 16 vCPUs (AMD EPYC).", "RPBE single point on a slab, with a search for lower electronic states, 2 runs (64 to 75 atoms): 32 to 33 s each on 16 vCPUs (AMD EPYC).", "rev-vdW-DF2 force constants of an adsorbate by finite differences in the DFT code, 2 runs (75 atoms): 362 to 419 s each on 16 vCPUs (AMD EPYC)."]}